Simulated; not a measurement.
{"material": "amorphous Ti₀.₈Al₀.₂O₁.₉ on 4H-SiC", "family": "amorphous insulators on GaN and silicon carbide", "design": {"channel": "4H-SiC", "host": "Ti", "guest": "Al", "share": 0.2, "nitrogen": 0}, "what": "one cell of amorphous Ti₀.₈Al₀.₂O₁.₉", "formula": "Al8Ti32O76", "method": "Quenched from the melt with the learned potential PET-MAD, which also gave the vibrations, and relaxed with its cell in r²SCAN (our DFT code). The gap with vibrations is from one snapshot, so its difference from the gap at rest is noisy. A gap is at Γ. It passes over one filled level for every 20 anions, and up to as many empty ones that are spread over fewer than ten atoms. Our DFT code is version 0.2.0, and VASP is version 6.6.1, in our patched build r10. PET-MAD gives forces in two ways, as the gradient of its energy and by a quicker direct prediction, which needn't agree with it. This cell was quenched with the gradient, and the glasses in the method's own check against measurements with the direct forces. The optical permittivity is from r²SCAN in VASP.", "check_against_measurements": {"summary": "Barriers for holes were compared with 18 photoemission values from three groups, mostly of simple oxides on GaN. A change of insulator within one group's values was 0.63 eV off, against 1.03 eV for predicting no change, but among the metal oxides alone it was hardly better than predicting no change. Barriers for electrons failed the same check (1.6 eV off, no better than no change), and oxynitrides, the interface's own dipole and the other properties are unchecked.", "properties": {"barrier for holes": {"bar": "missed, with an error in a change of 0.63 eV, where 0.5 was allowed and predicting no change gives 1.03", "least_change_taken_as_resolved": "0.65 eV"}}, "failed": {"barrier for electrons": "an error in a change of 1.63 eV, against a bar of 0.50 and 1.60 for predicting no change"}}, "known_limit": "Against 12 measured cases on GaN and SiC, ten of this method's conduction edges were within about 0.8 eV, as often high as low. MgO's was about 3 eV too low, and that of an oxide of Al and Ti 1.5 eV too high. So a change in the barrier for electrons between insulators was no better than predicting none.", "caveats": ["By our own rule, a cell is partly crystallised if its cations' strongest Bragg peak is over half a perfect crystal's. Glassy ones have 0.15 to 0.4 of it, and some lie between.", "The hybrid's gaps of these glasses can miss those of real films by about 2 eV either way. Silica's is 9.9 eV against a measured 8.9 (Afanas'ev and Stesmans, 2000), and MgO's barriers on GaN are 2.3 eV for holes and 0.1 for electrons, against a measured 1.2 and 2.8 (Supardan and colleagues, 2019)."], "quench_ps": 14.7, "partly_crystallised": false, "density_g_cm3": 3.261, "optical_permittivity_zz": 4.29, "gap_ev": {"r2scan": 3.328, "hse06": 4.547, "dielectric_dependent_pbe0": 5.149, "dielectric_dependent_pbe0_with_vibrations": 4.907}, "cations": {"Al": {"anions_around": 4.5, "median_bond_angstrom": 1.806}, "Ti": {"anions_around": 5.406, "median_bond_angstrom": 1.925}}, "largest_force_left_ev_angstrom": 0.044, "structure_from_learned_potential": {"lattice_angstrom": [[11.51, 0.0, 0.0], [0.0, 11.51, 0.0], [0.0, 0.0, 11.51]], "sites_fractional": [["O", 0.9433, 0.5385, 0.473], ["Al", 0.6256, 0.1315, 0.6797], ["O", 0.3496, 0.6105, 0.2452], ["O", 0.4615, 0.2449, 0.2206], ["Ti", 0.0987, 0.0468, 0.5504], ["O", 0.1193, 0.6251, 0.1421], ["Ti", 0.8752, 0.7564, 0.3822], ["O", 0.6538, 0.8804, 0.1769], ["Ti", 0.5712, 0.9297, 0.8159], ["O", 0.4998, 0.4224, 0.8238], ["O", 0.9593, 0.7877, 0.5296], ["Ti", 0.1886, 0.6512, 0.277], ["O", 0.1038, 0.392, 0.0581], ["Ti", 0.7306, 0.0067, 0.2429], ["O", 0.4112, 0.0999, 0.4134], ["O", 0.9586, 0.969, 0.9193], ["Ti", 0.6868, 0.6693, 0.7466], ["Ti", 0.4897, 0.1025, 0.2774], ["O", 0.4246, 0.9777, 0.2052], ["Ti", 0.4249, 0.1122, 0.9003], ["O", 0.1669, 0.9039, 0.5896], ["O", 0.2261, 0.1483, 0.5535], ["O", 0.2827, 0.1652, 0.884], ["O", 0.3085, 0.7524, 0.7178], ["O", 0.1437, 0.3425, 0.7911], ["Ti", 0.5134, 0.989, 0.5113], ["O", 0.6677, 0.5765, 0.8801], ["O", 0.1773, 0.9905, 0.7909], ["Ti", 0.0963, 0.5202, 0.5171], ["O", 0.2898, 0.3965, 0.2282], ["O", 0.659, 0.5586, 0.1173], ["Ti", 0.8478, 0.3483, 0.01], ["O", 0.7014, 0.9809, 0.9085], ["O", 0.299, 0.5379, 0.7199], ["O", 0.4648, 0.475, 0.067], ["O", 0.803, 0.7888, 0.7563], ["O", 0.4952, 0.9817, 0.979], ["Ti", 0.9379, 0.8241, 0.6808], ["Ti", 0.585, 0.4673, 0.9518], ["O", 0.1179, 0.5837, 0.9019], ["O", 0.3072, 0.3804, 0.944], ["Ti", 0.5118, 0.8897, 0.1108], ["Ti", 0.8234, 0.9016, 0.9689], ["O", 0.3699, 0.3435, 0.4523], ["Al", 0.9678, 0.0319, 0.3294], ["Al", 0.1781, 0.267, 0.6531], ["Ti", 0.8943, 0.2189, 0.5795], ["O", 0.8619, 0.9103, 0.3253], ["O", 0.0551, 0.1631, 0.9382], ["O", 0.9049, 0.5161, 0.0569], ["O", 0.6924, 0.5035, 0.454], ["Al", 0.3358, 0.6401, 0.6066], ["O", 0.9054, 0.3633, 0.6546], ["O", 0.9703, 0.1171, 0.47], ["Ti", 0.0435, 0.0551, 0.8079], ["Al", 0.1531, 0.3341, 0.1941], ["O", 0.5166, 0.4547, 0.2926], ["O", 0.5786, 0.7837, 0.8272], ["O", 0.5774, 0.1451, 0.8259], ["O", 0.8379, 0.9877, 0.1007], ["Al", 0.3783, 0.2106, 0.5313], ["Ti", 0.2941, 0.9073, 0.7015], ["O", 0.7838, 0.5633, 0.6679], ["Ti", 0.6562, 0.1611, 0.9861], ["Ti", 0.8238, 0.4725, 0.5485], ["O", 0.9664, 0.9813, 0.6768], ["O", 0.0576, 0.7693, 0.7662], ["O", 0.0446, 0.7174, 0.3479], ["O", 0.9236, 0.2581, 0.1185], ["O", 0.5168, 0.1629, 0.5821], ["O", 0.8213, 0.7528, 0.0178], ["O", 0.7775, 0.3922, 0.2432], ["O", 0.9234, 0.3791, 0.8835], ["Ti", 0.9551, 0.1033, 0.0627], ["Ti", 0.3863, 0.327, 0.1114], ["O", 0.3826, 0.9426, 0.5753], ["O", 0.5851, 0.6548, 0.3044], ["O", 0.8433, 0.1297, 0.2896], ["O", 0.4107, 0.9811, 0.7894], ["O", 0.1835, 0.6608, 0.5626], ["Ti", 0.3485, 0.4033, 0.7894], ["O", 0.0407, 0.3202, 0.295], ["Ti", 0.8858, 0.2881, 0.2959], ["Al", 0.0064, 0.4112, 0.7612], ["O", 0.3346, 0.2891, 0.6756], ["Ti", 0.1328, 0.809, 0.4534], ["O", 0.2387, 0.2317, 0.104], ["Ti", 0.149, 0.6417, 0.7634], ["O", 0.6438, 0.1094, 0.1388], ["O", 0.4806, 0.2215, 0.0035], ["O", 0.4695, 0.7401, 0.0887], ["O", 0.8264, 0.6504, 0.262], ["Ti", 0.3681, 0.4711, 0.372], ["O", 0.1283, 0.3763, 0.5564], ["O", 0.4162, 0.5939, 0.4849], ["Ti", 0.8017, 0.6275, 0.1096], ["O", 0.7448, 0.736, 0.4623], ["O", 0.6814, 0.3428, 0.9906], ["O", 0.8088, 0.1793, 0.9638], ["O", 0.0327, 0.062, 0.1868], ["Ti", 0.4873, 0.6097, 0.1752], ["O", 0.6207, 0.0413, 0.3596], ["O", 0.0889, 0.9625, 0.4032], ["Al", 0.0614, 0.5364, 0.0353], ["O", 0.0468, 0.1738, 0.6761], ["O", 0.5375, 0.8413, 0.4545], ["Ti", 0.6677, 0.5013, 0.2997], ["O", 0.5795, 0.6701, 0.63], ["O", 0.7675, 0.1678, 0.6464], ["O", 0.0469, 0.5418, 0.69], ["Ti", 0.1818, 0.2742, 0.9548], ["O", 0.1937, 0.5256, 0.3819], ["O", 0.2489, 0.7818, 0.3582], ["Ti", 0.5874, 0.6965, 0.4689], ["O", 0.8418, 0.3119, 0.4567], ["O", 0.6094, 0.9764, 0.6573]]}, "structure_after_r2scan": {"lattice_angstrom": [[11.303, -0.023, 0.108], [-0.023, 11.626, 0.191], [0.108, 0.191, 11.49]], "sites_fractional": [["O", 0.9393, 0.546, 0.4822], ["Al", 0.6273, 0.1281, 0.6821], ["O", 0.347, 0.6116, 0.2369], ["O", 0.46, 0.2474, 0.2209], ["Ti", 0.0997, 0.044, 0.5552], ["O", 0.1131, 0.6263, 0.1424], ["Ti", 0.8734, 0.753, 0.3889], ["O", 0.6609, 0.8824, 0.1743], ["Ti", 0.5725, 0.9208, 0.8165], ["O", 0.5092, 0.4179, 0.8143], ["O", 0.9582, 0.7892, 0.531], ["Ti", 0.1856, 0.6544, 0.2748], ["O", 0.106, 0.3928, 0.0547], ["Ti", 0.7343, 0.0048, 0.2505], ["O", 0.4135, 0.0999, 0.4159], ["O", 0.962, 0.9665, 0.9281], ["Ti", 0.6649, 0.6646, 0.7346], ["Ti", 0.4916, 0.1047, 0.2748], ["O", 0.4243, 0.9821, 0.2074], ["Ti", 0.4275, 0.1089, 0.9001], ["O", 0.1689, 0.9009, 0.5923], ["O", 0.2272, 0.1489, 0.555], ["O", 0.2847, 0.1658, 0.8852], ["O", 0.3065, 0.7489, 0.7229], ["O", 0.1458, 0.3405, 0.7889], ["Ti", 0.5168, 0.9906, 0.5114], ["O", 0.6628, 0.5857, 0.8792], ["O", 0.1755, 0.995, 0.7884], ["Ti", 0.0976, 0.5275, 0.5226], ["O", 0.2868, 0.3987, 0.2229], ["O", 0.6647, 0.5649, 0.1184], ["Ti", 0.8502, 0.3531, 0.014], ["O", 0.7145, 0.9489, 0.8942], ["O", 0.3088, 0.5343, 0.7147], ["O", 0.4649, 0.4818, 0.0578], ["O", 0.7864, 0.7714, 0.7293], ["O", 0.5097, 0.9834, 0.9818], ["Ti", 0.9318, 0.8229, 0.6804], ["Ti", 0.5826, 0.4681, 0.9429], ["O", 0.1317, 0.5871, 0.9011], ["O", 0.3118, 0.3787, 0.9395], ["Ti", 0.5142, 0.893, 0.1158], ["Ti", 0.8265, 0.9018, 0.9886], ["O", 0.3701, 0.3431, 0.4481], ["Al", 0.9705, 0.0334, 0.3353], ["Al", 0.1797, 0.2672, 0.6508], ["Ti", 0.8979, 0.2213, 0.5804], ["O", 0.8618, 0.9097, 0.3316], ["O", 0.0552, 0.1639, 0.9373], ["O", 0.9096, 0.5139, 0.057], ["O", 0.6856, 0.4964, 0.4486], ["Al", 0.3673, 0.6417, 0.613], ["O", 0.9016, 0.3644, 0.6551], ["O", 0.9744, 0.1196, 0.4715], ["Ti", 0.0384, 0.0551, 0.8104], ["Al", 0.1508, 0.3324, 0.1919], ["O", 0.5139, 0.4575, 0.2809], ["O", 0.5583, 0.7762, 0.8156], ["O", 0.585, 0.1433, 0.8302], ["O", 0.8396, 0.9979, 0.1104], ["Al", 0.3818, 0.2106, 0.5288], ["Ti", 0.293, 0.9043, 0.7075], ["O", 0.7508, 0.5488, 0.6631], ["Ti", 0.6504, 0.1773, 0.9958], ["Ti", 0.815, 0.4692, 0.5474], ["O", 0.9654, 0.9799, 0.68], ["O", 0.0509, 0.7652, 0.7658], ["O", 0.0453, 0.7181, 0.353], ["O", 0.926, 0.2588, 0.1212], ["O", 0.5203, 0.1609, 0.5821], ["O", 0.8397, 0.75, 0.0215], ["O", 0.7773, 0.3918, 0.2401], ["O", 0.9231, 0.3832, 0.8829], ["Ti", 0.9589, 0.1086, 0.0685], ["Ti", 0.3847, 0.3299, 0.1101], ["O", 0.3855, 0.9424, 0.5836], ["O", 0.5817, 0.658, 0.299], ["O", 0.842, 0.1288, 0.2961], ["O", 0.4095, 0.9794, 0.7986], ["O", 0.1913, 0.6633, 0.5627], ["Ti", 0.3533, 0.3993, 0.7828], ["O", 0.0401, 0.3197, 0.2981], ["Ti", 0.8839, 0.2868, 0.2987], ["Al", 0.0071, 0.4097, 0.7566], ["O", 0.3383, 0.2874, 0.6716], ["Ti", 0.1389, 0.8081, 0.4551], ["O", 0.2386, 0.2325, 0.1049], ["Ti", 0.1544, 0.6461, 0.7587], ["O", 0.6407, 0.1142, 0.1472], ["O", 0.4786, 0.2223, 0.0029], ["O", 0.4732, 0.747, 0.0844], ["O", 0.8288, 0.6482, 0.2688], ["Ti", 0.3637, 0.473, 0.3679], ["O", 0.1261, 0.3806, 0.5591], ["O", 0.4127, 0.5918, 0.4709], ["Ti", 0.8124, 0.6266, 0.1156], ["O", 0.7374, 0.7276, 0.4686], ["O", 0.6807, 0.3479, 0.9972], ["O", 0.8064, 0.1819, 0.9682], ["O", 0.0389, 0.0673, 0.1925], ["Ti", 0.4888, 0.6125, 0.1668], ["O", 0.6214, 0.039, 0.3643], ["O", 0.0909, 0.9628, 0.409], ["Al", 0.0683, 0.5379, 0.033], ["O", 0.0446, 0.1754, 0.6773], ["O", 0.5313, 0.8421, 0.4504], ["Ti", 0.6667, 0.5007, 0.2948], ["O", 0.5343, 0.6654, 0.626], ["O", 0.7726, 0.1624, 0.6492], ["O", 0.0491, 0.5433, 0.6927], ["Ti", 0.1826, 0.2753, 0.9525], ["O", 0.1915, 0.5279, 0.3805], ["O", 0.2511, 0.7846, 0.3511], ["Ti", 0.5747, 0.6966, 0.4577], ["O", 0.8393, 0.3138, 0.4575], ["O", 0.6107, 0.9761, 0.6582]]}, "run_times": ["r²SCAN and HSE06 on the channel's crystal in our DFT code (8 atoms): 8 s on 16 vCPUs (Intel Xeon).", "melt and quench of the insulator on the channel with PET-MAD, 10 runs (267 atoms): 1,527 to 2,551 s each on 16 vCPUs (AMD EPYC).", "r²SCAN relaxation of the stack in our DFT code, 10 runs (363 atoms): 159 to 641 s each on 16 vCPUs (AMD EPYC, Intel Xeon).", "melt, quench and vibrations of the glass with PET-MAD, on its energy's gradient, 6 runs (116 atoms): 3,878 to 4,154 s each on 4 vCPUs (AMD EPYC).", "r²SCAN relaxation of the glass in our DFT code, 6 runs (116 atoms): 166 to 371 s each on 16 vCPUs (AMD EPYC).", "levels of the glass in our DFT code, once with HSE06 and twice with dielectric-dependent PBE0, 6 runs (116 atoms): 384 to 989 s each on 16 vCPUs (AMD EPYC, Intel Xeon)."]}